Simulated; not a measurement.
{"formula": "Ru2TiSi", "space_group": "Fm-3m", "property": "relaxed structure and ground state", "method": {"name": "PBE", "program": "VASP 6.6.1", "in_general": "The crystal is relaxed with density functional theory in VASP, a plane-wave PAW code, using PBE, a GGA functional, with spin. DFT starts from a learned potential's guess (PET-MAD or PET-OMat) where that lies near the starting structure, and from the starting structure too where the guess goes far. A few collinear magnetic orders are tried wherever a moment survives, and the relaxation keeps the starting symmetry unless such an order lowers it. All this is at 0 K, for perfectly ordered crystals, without zero-point energy, spin–orbit coupling, a Hubbard U or long-range dispersion forces. VASP gives the energies, forces and stresses, and our own optimiser moves the atoms and the cell, with the stress corrected for the finite cutoff."}, "values": {"volume_Å3_per_atom": 13.47, "density_g_per_cm3": 8.57, "formation_energy_eV_per_atom": -0.872, "band_gap_eV": 0.0, "magnetic_order": "none"}, "structure": {"cell": {"a": 5.996}, "sites": [["Ru", "8c", 0.25, 0.25, 0.25], ["Ti", "4a", 0, 0, 0], ["Si", "4b", 0.5, 0.5, 0.5]], "relaxed_in": "PBE", "starting_structure": "a calculated one from the Materials Cloud three-dimensional crystals database, as copied in the data set Massive Atomic Diversity", "before_relaxation": {"space_group": "Fm-3m", "cell": {"a": 5.933}, "sites": [["Ru", "8c", 0.25, 0.25, 0.25], ["Ti", "4a", 0, 0, 0], ["Si", "4b", 0.5, 0.5, 0.5]]}}, "notes_on_the_results": {"notes": ["Relaxed Ru₂TiSi: space group Fm-3m, 4 atoms in the primitive cell, 13.47 Å³ per atom, 8.57 g/cm³", "Neighbours: Ru has 4 Ti at 2.60 Å, 4 Si at 2.60 Å and 6 Ru at 3.00 Å. Ti has 8 Ru at 2.60 Å and 6 Si at 3.00 Å. Si has 8 Ru at 2.60 Å and 6 Ti at 3.00 Å.", "Formation energy: −0.872 eV per atom, from hcp Ru (space group P6_3/mmc), hcp Ti (space group P6_3/mmc) and Si (space group Fd-3m).", "Magnetism: no moments. No lower state came from starting with parallel spins.", "Band gap (PBE): none, as the valence and conduction bands overlap, by at least 0.08 eV. The density of states at the Fermi level, averaged over about 0.1 eV, is 0.02 per eV per atom."]}, "run_times": {"this_calculation": ["The learned potential PET-MAD, first guess at the structure, which DFT may not use (4 atoms): 12 s on 4 vCPUs (Intel Xeon).", "VASP, PBE single point, 3 runs (4 atoms, light settings): from 9 s (432 k-points) to 18 s (432 k-points, spin-polarised) on 16 vCPUs (AMD EPYC), summing to 45 s.", "The learned potential PET-OMat, finite-difference Hessian to precondition DFT's relaxation, 3 runs (4 atoms): 5 to 7 s each on 4 vCPUs (AMD EPYC), summing to 18 s.", "VASP, PBE relaxation, 3 runs (4 atoms): from 19 s (7×7×7 k-mesh, 2 steps) to 21 s (6×6×6 k-mesh, 2 steps) on 16 vCPUs, summing to 59 s.", "VASP, PBE single point with band energies (4 atoms, 9×9×9 k-mesh, bands at 328 k-points): 52 s on 16 vCPUs (Intel Xeon).", "Together these used 44 vCPU-minutes."]}}